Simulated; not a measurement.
{"formula": "Ba2Cu(AsO4)2", "space_group": "P-1", "property": "altermagnetism and spin splitting", "method": {"name": "r²SCAN+U (U = 3 eV on Cu)", "program": "dft", "known_error": "Its classing of a given order agreed with a second analysis for all 137 antiferromagnets in our tests, so it is as sure as the calculated order and structure."}, "notes": ["These values belong to the calculated collinear order, which may well not be the real one, and another order would have others.", "In the calculated order, spins are opposed in all of the Cu–Cu pairs at 4.97 Å and in none at 5.54 Å. The real crystal's pattern can be another.", "The remaining notes are on the crystal's structure and ground state.", "In our tests on ten oxides and oxychlorides of divalent Cu, the gap in r²SCAN with a U missed measured ones by 0.4 eV on average, and was from 1.0 too narrow to 0.4 too wide.", "r²SCAN+U can choose the wrong magnetic order, or give one to a crystal that really has none."], "caution": "The crystal's structure or ground state is in some doubt; see the notes after the results.", "values": {"is_altermagnet": false, "largest_spin_moment_within_a_sphere_μB": 0.69}, "structure": {"cell": {"a": 4.968, "b": 5.537, "c": 7.527, "alpha": 77.66, "beta": 81.15, "gamma": 82.77}, "sites": [["Ba", "2i", 0.2036, 0.4874, 0.6986], ["Cu", "1a", 0, 0, 0], ["As", "2i", 0.3715, 0.0806, 0.2475], ["O", "2i", 0.2124, 0.2344, 0.0611], ["O", "2i", 0.2912, 0.2641, 0.4024], ["O", "2i", 0.2818, 0.9193, 0.8068], ["O", "2i", 0.2812, 0.7895, 0.3085]], "relaxed_in": "r²SCAN+U (U = 3 eV on Cu)", "starting_structure": "a calculated one from the Open Quantum Materials Database"}, "ground_state": {"method": "r²SCAN+U", "program": "dft", "energy_above_hull_meV_per_atom": 31, "magnetic_order": "antiferromagnetic", "kind_of_order_is_decided_in_this_method": false}, "notes_on_the_results": {"notes": ["It isn't an altermagnet, since a translation takes one spin's atoms to the other's, which makes the two spins' bands the same at every k-point. None of the orders that were searched is one.", "The remaining notes are on the crystal's structure and ground state.", "The magnetic order is undecided, since the lowest states are too close to rank with confidence.", "The gap depends on the order: in r²SCAN+U and on the same k-points, another state, with a net moment of 1.0 μB per formula unit, has a gap that is 0.14 eV narrower."]}}